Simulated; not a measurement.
{"formula": "CrN", "space_group": "Fm-3m", "property": "core-level binding energy in X-ray photoemission", "of": {"line": "N 1s"}, "method": {"name": "HSE06 without the valence electrons' spin–orbit coupling, with a core electron taken out of one atom in a supercell of 96 atoms, and the valence electrons relaxed (ΔSCF)", "program": "dft", "known_error": "In our tests without moments, this calculation in HSE06 missed 25 measured lines of B to Ti by 0.45 eV on average, mostly on the low side."}, "notes": ["The spins were started in the crystal's antiferromagnetic order.", "Counted from the valence band's top, an energy tells as much of that top as of the atom's charge, and a spectrum that is counted from the Fermi level would lie higher.", "The energies are the calculation's own, with no measured line to set their scale. In the supercell, the DFT code's search for a lower state of the electrons was off. Satellites, vibrations and surfaces are left out.", "The remaining notes are on the crystal's structure and ground state.", "r²SCAN can choose the wrong magnetic order, or give one to a crystal that really has none."], "caution": "The crystal's structure or ground state is in some doubt; see the notes after the results.", "values": {"binding_energy_from_the_valence_band_top_eV": 395.29, "counted_from": "the valence band's top"}, "structure": {"cell": {"a": 4.142}, "sites": [["Cr", "4a", 0, 0, 0], ["N", "4b", 0.5, 0.5, 0.5]], "relaxed_in": "r²SCAN", "starting_structure": "a measured one from the Crystallography Open Database"}, "ground_state": {"method": "r²SCAN", "program": "dft", "energy_above_hull_meV_per_atom": 0, "magnetic_order": "antiferromagnetic"}, "notes_on_the_results": {"notes": ["The same calculation in plain r²SCAN gives 396.40 eV. Part of that difference is the core's own, and alike in all of the element's crystals.", "The hole leaves the supercell charged. The DFT code adds 0.11 eV for its periodic images, with the electrons' permittivity of 19.3 to 21.4 that it gives in PBEsol+U.", "The energies include +0.13 eV, by which a finer search of the k-points moves their zero in the ground state's own functional.", "The remaining notes are on the crystal's structure and ground state.", "In its magnetic order, a distortion strains the crystal by up to 1.7% and shifts atoms by up to 0.08 Å, which is averaged out in the structure that is given.", "Calculated moments can open a gap as narrow as this crystal's in one that is really a metal, as r²SCAN's do in TaSe₂, though a real gap may also be wider."]}, "run_times": {"this_property": ["HSE06 single point (8 atoms, 96 k-points, spin-polarised): 16 s on 16 vCPUs (AMD EPYC).", "PBEsol+U DFPT permittivity and Born charges with their ground state (8 atoms, 420 k-points, 2,520-point non-uniform k-mesh for the field's response in a reduced basis, spin-polarised): 4.8 min on 16 vCPUs (AMD EPYC).", "pydefect, image-charge correction: 2 s on 4 vCPUs (AMD EPYC).", "HSE06 ΔSCF core-level binding energy from a ground state and a core-hole run (96 atoms, 2×2×2 k-mesh, spin-polarised): 58 min on 32 vCPUs (AMD EPYC).", "r²SCAN single point (8 atoms, 96 k-points, spin-polarised): 5 s on 4 vCPUs (AMD EPYC).", "r²SCAN ΔSCF core-level binding energy from a ground state and a core-hole run (96 atoms, 2×2×2 k-mesh, spin-polarised): 2.5 min on 16 vCPUs (AMD EPYC).", "Together these used 33 vCPU-hours."]}}